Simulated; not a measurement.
{"fragment": "CH3CH2CCHCCHCH", "formula": "C7H8", "face": "CoSi₂(110)", "about": "Part of a network of reactions for the thermal atomic layer deposition of CoSi2 on itself. The slab was cut from the crystal at rev-vdW-DF2's lattice (a = 5.349 Å), and is 7.6 Å thick, with its lowest 60% of atoms held and Co and Si outermost. In rev-vdW-DF2 its surface energy is 16% above that of the lowest face that was tried, (111), at chemical potentials midway between those of the film's equilibria with its two neighbouring solids. In rev-vdW-DF2's tests of this slab with Cl, CO and an adatom, a finer k-mesh than the energies' moved an energy of adsorption by up to 0.03 eV (1.8%), a wider cell (where the site was the same) by 0.02 eV (1.3%), and more held layers by 0.03 eV (1.8%), where the percentages are of those energies' mean size.", "method": "Plane-wave PAW DFT. rev-vdW-DF2 made the structures and vibrations, from starts that learned potentials proposed, and r²SCAN+rVV10, optB88-vdW and RPBE are single points on those structures. optB88-vdW is close kin to rev-vdW-DF2, so their agreement shows little, and RPBE has no dispersion, so it binds large fragments too weakly. A star marks what is adsorbed. Each fragment is alone in its cell on a clean face, where a film that grows is crowded and rough. Energies are electronic, with no zero-point energy unless they say so. The slab is Co30Si60, with its lowest 54 atoms held, in a cell of 1.21 nm² by 25 Å, with a dipole correction. Its k-mesh is 2×2 shifted for structures and 3×3 shifted for energies, which are extrapolated from a Gaussian smearing of 0.2 eV. Each energy had a search for lower electronic states. rev-vdW-DF2's also tested for a magnet, and the other methods have spin only where it found one. Free molecules and solids were relaxed in rev-vdW-DF2 too, in cells and meshes of their own, and each method has one cutoff for them and the slab. Atoms count as bonded within 1.22 times the sum of their covalent radii plus 0.1 Å, and hollows of different stacking aren't told apart. Wavenumbers are with the slab held still, so by the reduced mass the stretch of a bond to one of its atoms is too low, by up to about half where that atom is much the lighter.", "search": "The learned potential PET-MAD relaxed 112 starts, which were made by docking it at random sites. It then tried 96 changes to the lowest. Another learned potential relaxed 144 more starts. DFT relaxed 5 of the proposed structures.", "known_errors": ["Against 9 binding energies of H, O and small molecules on Ru, Rh and Ir, derived from measurements, the mean absolute error was 0.33 eV (29% of the mean size) in rev-vdW-DF2, 0.49 (43%) in r²SCAN+rVV10, 0.33 (29%) in optB88-vdW and 0.29 (25%) in RPBE. In rev-vdW-DF2, all of them were too strong. RPBE's error is mostly that of NH₃ and two alkanes, which it binds too weakly or not at all. In rev-vdW-DF2, 7 differences between them of over 0.2 eV (0.61 on average) were 25% off, and 100% had the right sign. So rev-vdW-DF2 missed our pass mark (0.2 eV and 25%, with differences under 50% off and 85% right in sign). Trends between faces are barely tested. No measured case had a halogen, a precursor or a large ligand, or was on Mo or a compound.", "A random 75 early fragments were searched again, about three times as hard and from another seed. In rev-vdW-DF2 that found a state over 0.1 eV lower (3% of a mean formation energy) in 6 of them, by at most 0.8 eV. The larger ones among them had had about 50 to 65 starts on PET-MAD, where later ones have 112."], "first_starts_that_became_something_else_on_PET-MAD": {"cyclo[C(CH2CH3)C(CHCH)CH]*": 5, "cyclo[C(CH2CH3)CHCCHCH]*": 4, "CH3CH2CCCCHCH* + H*": 3, "cyclo[C(CHCCH2CH3)CHCH]*": 2, "others": 1}, "formation_energy_eV": {"reaction": "7 CH4(g) → CH3CH2CCHCCHCH* + 10 H2(g)", "rev-vdW-DF2": 5.6, "r²SCAN+rVV10": 6.13, "optB88-vdW": 5.58, "RPBE": 7.89, "range": "2.31 eV, 37% of their mean size (0.55 eV without RPBE)", "signs": "agree"}, "in_rev-vdW-DF2": {"bonded": "C to 1 Co and 1 Si (×3); C to 1 Co", "bonds_to_the_slab_Å": {"C1–Si(s)": [1.88], "C1–Co(s)": [2.2], "C5–Si(s)": [1.87], "C5–Co(s)": [2.15], "C6–Co(s)": [2.08], "C8–Si(s)": [1.89], "C8–Co(s)": [2.13]}, "own_bonds_Å": {"C1–C3": 1.39, "C3–C5": 1.44, "C5–C6": 1.43, "C6–C8": 1.42, "C8–C9": 1.51, "C9–C12": 1.53}, "bader_charge_e": -2.25, "bader_charges_e": {"C1": -0.8, "C3": -0.01, "C5": -0.75, "C6": -0.09, "C8": -0.76, "C9": 0.05, "C12": 0.03}, "work_function_eV": {"clean": 5.09, "with_it": 4.4}, "d_band_centre_of_the_bonded_atoms_when_clean_eV": -1.17, "largest_move_of_a_slab_atom_Å": 0.34, "wavenumbers_cm-1": "69 91 132 183 193 222 269 293 346 411 437 459 489 545 569 639 680 774 865 894 914 1011 1036 1046 1106 1187 1204 1219 1275 1276 1284 1356 1395 1411 1423 1437 1446 2899 2928 2935 2938 2977 2981 2994 3010", "poses_and_their_eV_above_it_on_the_structures_mesh": [["C to 1 Co and 1 Si (×3); C to 1 Co", 0.0], ["C to 1 Co and 1 Si (×3); C to 1 Co", 0.03], ["C to 1 Co and 1 Si (×3); C to 1 Co", 0.07], ["C to 1 Co and 1 Si (×3); C to 1 Co; H to 1 Co", 0.07], ["C to 1 Co and 1 Si (×2); C to 1 Co; C to 1 Si", 0.13]], "structure_Å": "C1 0.00 0.00 1.47; H2 0.74 0.42 2.17; C3 -1.30 -0.04 1.96; H4 -1.53 0.51 2.88; C5 -2.35 -0.87 1.43; C6 -3.61 -0.98 2.11; H7 -3.75 -0.40 3.04; C8 -4.72 -1.70 1.61; C9 -5.96 -1.75 2.47; H10 -6.87 -1.77 1.85; H11 -6.02 -0.83 3.08; C12 -5.94 -2.98 3.38; H13 -5.06 -2.98 4.03; H14 -6.84 -3.00 4.02; H15 -5.92 -3.91 2.79; Co(s) 1.03 1.36 0.07; Si(s) 0.58 -1.00 -0.02; Co(s) -4.01 -0.29 0.19; Si(s) -2.08 -1.96 -0.07; Si(s) -4.46 -2.75 0.06"}, "run_times": ["a search for a fragment's poses with the learned potential PET-MAD (105 atoms): 1,482 s on 16 vCPUs (Intel Xeon).", "relaxations with a learned potential, and not DFT (105 atoms): 22 s on one shared H100.", "rev-vdW-DF2 relaxation of a slab, 6 runs (90 to 105 atoms): 25 to 347 s each on 16 vCPUs (AMD EPYC, Intel Xeon).", "rev-vdW-DF2 single point on a slab, with a search for lower electronic states, 3 runs (90 to 105 atoms): 59 to 527 s each on 16 vCPUs (AMD EPYC, Intel Xeon).", "r²SCAN+rVV10 single point on a slab, with a search for lower electronic states, 2 runs (90 to 105 atoms): 132 to 460 s each on 16 vCPUs (AMD EPYC, Intel Xeon).", "optB88-vdW single point on a slab, with a search for lower electronic states, 2 runs (90 to 105 atoms): 69 to 154 s each on 16 vCPUs (Intel Xeon).", "RPBE single point on a slab, with a search for lower electronic states, 2 runs (90 to 105 atoms): 38 to 43 s each on 16 vCPUs (AMD EPYC).", "rev-vdW-DF2 force constants of an adsorbate by finite differences in the DFT code, 3 runs (105 atoms): 437 to 948 s each on 16 vCPUs (AMD EPYC, Intel Xeon)."]}